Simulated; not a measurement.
{"property": "hyperfine couplings of a paramagnetic defect, as ESR and ENDOR would see them", "host": "zinc-blende GaAs", "formula": "GaAs", "defect": "B on a site of Ga next to Ga on a site of As", "symbol": "B_Ga–Ga_As", "charge": 1, "spin_S": "1/2", "method": "Every coupling is calculated by DFT, and not measured, in the plane-wave PAW program VASP 6.6.1 (a patched build), with the tensors as in Szász, Hornos, Marsman and Gali (Phys. Rev. B 88, 075202). Each is under its method's name: the screened hybrid HSE06; DD-PBE0, an unscreened hybrid with a share of 1/ε∞ = 0.086 of exact exchange (with ε∞ from r²SCAN in our DFT code); the meta-GGA r²SCAN; or the GGA PBEsol. With less exact exchange a trapped carrier tends to spread further. The cell has 216 sites, on r²SCAN's lattice from our DFT code, with one mean-value k-point, a cutoff of 400 eV and the PAW files As_GW, B and Ga_GW. The starting structure and the spin came from an earlier search over sites, shapes and spins, in r²SCAN and HSE06 in our DFT code. HSE06 relaxed it at that spin, aiming at forces under 0.05 eV/Å. Each method was then made self-consistent at that one structure and spin, from HSE06's orbitals. To show the one k-point's error, which is probably smaller in the hybrids, PBEsol was also run on a 2×2×2 Monkhorst–Pack mesh. The contact term includes VASP's perturbative term for the core's polarisation at B, which VASP finds with a GGA's potential in every method. It leaves out the frozen core's polarisation at As and Ga. No quadrupole coupling is given for Ga, as the field gradient there depends too much on the PAW file or on spin–orbit coupling. The calculation is scalar-relativistic, with no spin–orbit coupling, and so has no g shift and no orbital term. It has no vibrations either. Nuclear spins, moments and abundances are from EasySpin's table, after Stone (IAEA INDC(NDS)-0658 and 0650).", "lab_check": "For nuclei other than transition-metal guests' own, the method passed its check against 73 measured couplings of 45 centres: HSE06's median error in a coupling's size was 7%, with 65 within 30%. DD-PBE0's was 7%, r²SCAN's 10% and PBEsol's 19%. HSE06's median error in 16 measured quadrupole couplings' sizes was 8%, and 58 of 71 centres had the point group of their source's model. Signs weren't checked, and many of the measured values were read from abstracts or from others' tables. Another 8 measured centres have no finished calculation.", "known_error": "In tests in HSE06 on a few centres, the largest coupling of the atom with the most spin changed by up to 7% in a cell twice as large (5 centres, in SiC, AlN, Si₃N₄ and HfO₂), by up to 3% with a higher cutoff and finer grids (9 centres), and by under 1% when relaxed further (10). In the first two of those tests, weaker couplings changed by up to 11% and 6%. All of those were at the Γ point. For five more centres in smaller cells of InGaZnO₄, In₂O₃ and ZnO, three of them at a mean-value point, the higher cutoff and finer grids changed none by over 4%. In narrower gaps the spin reaches further, and the errors are larger: for Se⁺ in Si, in PBEsol, 512 sites on a mesh changed the nearest Si's coupling by about 20%, and a weaker one by over a factor of two. Each PAW file was tested on a few small radicals or free ions, against all-electron X2C in PySCF in the same functional, with the coupling's operator by our own code. Each isotope below has VASP's error in a for the worst test with s-like spin, and for the worst with pure p or d spin, whose a comes from polarisation alone, where there was such a test. Those errors are percentages of the all-electron HSE06 value, and a positive one lies on the side away from zero. With p or d spin, much of r²SCAN's and PBEsol's difference from HSE06 in a is this error in the core's treatment, so b and the atoms' spins compare the functionals more fairly. The field gradients weren't tested in that way. Quadrupole couplings of B, Zn, Ga, Ge and In may be somewhat off. Searching 61 defects again, with three times the random moves, found a lower state at 7 of their 183 stable charges (4%).", "definitions": "Couplings are for H = S·A·I, with the state's whole spin S, and include the sign of the isotope's magnetic moment. The isotropic part a is the contact term. The axial part b is half of the dipolar principal value of largest size, so an axial tensor has a + 2b along its axis and a − b across it. At g = 2, 28.0 MHz splits a line by 1 mT. Vzz is the electric field gradient's principal value of largest size, and η is |Vxx − Vyy|/|Vzz|. In the methods other than HSE06, b and Vzz are from the principal values whose axes lie nearest to HSE06's. An atom's spin is the net spin, in electrons, of all the space that is nearer to it than to any other atom, so a vacancy's is shared among its neighbours. The parts by angular momentum are those within its PAW sphere, which misses much of a diffuse orbital and can take in some of a neighbour's. Places are in Å from the defect's middle. They and the axes are in the Cartesian frame of the primitive cell below. A small v is a vacancy.", "notes": ["In HSE06 13% of the net spin lies on the half of the cell's atoms that are furthest from the defect and from its main spins, so its couplings probably depend on the cell's size."], "structure_in_HSE06": {"in_words": "One Ga lies 0.61 Å from a 4-fold site of As, with 1 B at 2.09 Å, 3 Ga at 2.57 to 3.26 Å and 1 As at 3.26 Å. One B lies on a 4-fold site of Ga, with 1 Ga at 2.09 Å and 3 As at 2.14 to 2.16 Å. Those two atoms are 2.09 Å apart.", "atoms_as_element_x_y_z_spin": ["Ga -0.55 0.70 -0.55 0.23", "B 0.55 -0.70 0.55 -0.01", "As -0.75 -1.89 1.76 0.01", "As 1.76 -1.89 -0.75 0.01", "As 1.75 0.62 1.75 0.00", "Ga 0.39 2.22 -2.40 0.14", "Ga -2.40 2.22 0.39 0.14", "Ga -2.62 -0.75 -2.62 0.00"]}, "spin_on_all_atoms_by_element": {"HSE06": {"As": 0.39, "B": -0.01, "Ga": 0.61}, "DD-PBE0": {"As": 0.43, "B": 0.0, "Ga": 0.57}, "r²SCAN": {"As": 0.43, "B": -0.01, "Ga": 0.57}, "PBEsol": {"As": 0.47, "B": 0.0, "Ga": 0.53}, "PBEsol on the mesh": {"As": 0.46, "B": 0.01, "Ga": 0.53}}, "isotopes": {"⁶⁹Ga": {"I": "3/2", "γ/2π_MHz/T": 10.248, "Q_barn": 0.171, "natural_abundance_percent": 60.108, "tests_on_radicals": {"with s-like spin": {"all_electron_a_in_HSE06_MHz": 1783, "VASP's_error_percent": {"HSE06": 1, "r²SCAN": -4, "PBEsol": 1}}, "with pure p spin": {"all_electron_a_in_HSE06_MHz": -310, "VASP's_error_percent": {"HSE06": 6, "r²SCAN": 39, "PBEsol": 2}}, "VASP's_error_in_b_in_HSE06_percent": 3}}, "¹¹B": {"I": "3/2", "γ/2π_MHz/T": 13.663, "Q_barn": 0.04059, "natural_abundance_percent": 80.1, "tests_on_radicals": {"with s-like spin": {"all_electron_a_in_HSE06_MHz": 375, "VASP's_error_percent": {"HSE06": 1, "r²SCAN": 2, "PBEsol": 4}}, "with pure p spin": {"all_electron_a_in_HSE06_MHz": -22.0, "VASP's_error_percent": {"HSE06": 99, "r²SCAN": -81, "PBEsol": 5}}, "VASP's_error_in_b_in_HSE06_percent": 2}}, "⁷⁵As": {"I": "3/2", "γ/2π_MHz/T": 7.315, "Q_barn": 0.314, "natural_abundance_percent": 100.0, "tests_on_radicals": {"with s-like spin": {"all_electron_a_in_HSE06_MHz": 1127, "VASP's_error_percent": {"HSE06": 2, "r²SCAN": -3, "PBEsol": 3}}, "with pure p spin": {"all_electron_a_in_HSE06_MHz": -25.0, "VASP's_error_percent": {"HSE06": 43, "r²SCAN": 218, "PBEsol": -30}}, "VASP's_error_in_b_in_HSE06_percent": 1}}}, "about_the_shells": "No symmetry was imposed on the runs. The approximate point group has those of the crystal's operations that keep the nearby atoms within 0.07 Å (0.2 Å in a flexible network, if its bonds match), and the main spins and their couplings within 15%, in HSE06 or on a mesh if one was run. Spins and tensors are averaged over it, since the supercell and its k-point often have less symmetry than the defect. Where they split like nuclei by more than that, the group found is too low. A shell is the nuclei of one element that lie about as far from the defect's middle and whose principal values match within about 5% of the largest, by symmetry or by chance. Its values are their mean, and its place, neighbours and axis are those of one of them. Only the defect's own atoms, those with the most spin and the most strongly coupled are given, and none that lies nearly as close to the defect's image in the next cell. The values are for one frozen structure, whose spin can be gathered on fewer atoms than ESR finds. A real centre that hops or tunnels between like distortions shows their average, and one on another of the host's sites may differ.", "approximate_point_group": "Cs", "shells": [{"nucleus": "⁶⁹Ga", "count": 1, "role": "the defect's own and the one with the most spin in HSE06", "place_Å": "-0.55 0.70 -0.55", "neighbours": "1 B at 2.09 Å and 2 Ga at 2.57 Å", "spin_on_each_atom": {"HSE06": 0.232, "DD-PBE0": 0.205, "r²SCAN": 0.21, "PBEsol": 0.18, "PBEsol on the mesh": 0.176}, "spin_in_its_sphere_in_HSE06": {"s": -0.001, "p": 0.186, "d": 0.012}, "isotropic_a_MHz": {"DD-PBE0": -53.8, "r²SCAN": -114, "PBEsol": -16.8, "PBEsol on the mesh": -16.3}, "axial_b_MHz": {"HSE06": 77.2, "DD-PBE0": 67.4, "r²SCAN": 73.7, "PBEsol": 57.2, "PBEsol on the mesh": 54.2}, "principal_values_in_HSE06_MHz": [-171, -154, 69.1], "axis_of_b_in_HSE06": "-0.71 0.00 0.71"}, {"nucleus": "¹¹B", "count": 1, "role": "the defect's own", "place_Å": "0.55 -0.70 0.55", "from_the_nearest_atom_with_the_most_spin_Å": 2.09, "neighbours": "1 Ga at 2.09 Å and 3 As at 2.14 to 2.16 Å", "spin_on_each_atom": {"HSE06": -0.007, "DD-PBE0": -0.003, "r²SCAN": -0.006, "PBEsol": 0.001, "PBEsol on the mesh": 0.005}, "spin_in_its_sphere_in_HSE06": {"s": -0.003, "p": -0.007}, "isotropic_a_MHz": {"HSE06": -12.3, "DD-PBE0": -9.02, "r²SCAN": -9.66, "PBEsol": -6.58, "PBEsol on the mesh": -5.37}, "core's_part_of_a_in_HSE06_MHz": 0.89, "axial_b_MHz": {"HSE06": -0.38, "DD-PBE0": -0.28, "r²SCAN": -0.33, "PBEsol": -0.24, "PBEsol on the mesh": 0.26}, "principal_values_in_HSE06_MHz": [-13.0, -12.1, -11.7], "axis_of_b_in_HSE06": "0.68 -0.25 0.68", "quadrupole_coupling_eQVzz/h_MHz": {"HSE06": -0.98, "DD-PBE0": -0.95, "r²SCAN": -1.0, "PBEsol": -0.89, "PBEsol on the mesh": -0.95}, "η_in_HSE06": 0.14}, {"nucleus": "⁶⁹Ga", "count": 2, "place_Å": "0.39 2.22 -2.40", "from_the_nearest_atom_with_the_most_spin_Å": 2.57, "neighbours": "3 As at 2.44 to 2.47 Å and 1 Ga at 2.57 Å", "spin_on_each_atom": {"HSE06": 0.141, "DD-PBE0": 0.123, "r²SCAN": 0.128, "PBEsol": 0.106, "PBEsol on the mesh": 0.103}, "spin_in_its_sphere_in_HSE06": {"s": 0.019, "p": 0.101, "d": 0.009}, "isotropic_a_MHz": {"HSE06": 266, "DD-PBE0": 242, "r²SCAN": 235, "PBEsol": 231, "PBEsol on the mesh": 224}, "axial_b_MHz": {"HSE06": 43.1, "DD-PBE0": 36.6, "r²SCAN": 40.5, "PBEsol": 30.3, "PBEsol on the mesh": 29.3}, "principal_values_in_HSE06_MHz": [352, 225, 221], "axis_of_b_in_HSE06": "-0.54 -0.58 0.61"}, {"nucleus": "⁷⁵As", "count": 2, "place_Å": "-3.79 0.82 1.86", "from_the_nearest_atom_with_the_most_spin_Å": 4.04, "neighbours": "4 Ga at 2.44 to 2.47 Å", "spin_on_each_atom": {"HSE06": 0.069, "DD-PBE0": 0.067, "r²SCAN": 0.068, "PBEsol": 0.063, "PBEsol on the mesh": 0.057}, "spin_in_its_sphere_in_HSE06": {"s": 0.002, "p": 0.038, "d": 0.001}, "isotropic_a_MHz": {"HSE06": 41.8, "DD-PBE0": 34.3, "r²SCAN": 48.3, "PBEsol": 34.6, "PBEsol on the mesh": 38.3}, "axial_b_MHz": {"HSE06": 26.2, "DD-PBE0": 25.4, "r²SCAN": 26.4, "PBEsol": 23.8, "PBEsol on the mesh": 20.8}, "principal_values_in_HSE06_MHz": [94.2, 16.8, 14.4], "axis_of_b_in_HSE06": "-0.69 -0.24 0.69", "quadrupole_coupling_eQVzz/h_MHz": {"HSE06": 19.8, "DD-PBE0": 18.2, "r²SCAN": 18.3, "PBEsol": 16.0, "PBEsol on the mesh": 16.5}, "η_in_HSE06": 0.48}, {"nucleus": "⁷⁵As", "count": 2, "place_Å": "-0.97 3.62 1.84", "from_the_nearest_atom_with_the_most_spin_Å": 3.79, "neighbours": "4 Ga at 2.45 to 2.48 Å", "spin_on_each_atom": {"HSE06": 0.033, "DD-PBE0": 0.031, "r²SCAN": 0.032, "PBEsol": 0.029, "PBEsol on the mesh": 0.027}, "spin_in_its_sphere_in_HSE06": {"s": 0.002, "p": 0.017, "d": 0.001}, "isotropic_a_MHz": {"HSE06": 28.7, "DD-PBE0": 26.1, "r²SCAN": 33.2, "PBEsol": 26.8, "PBEsol on the mesh": 26.2}, "axial_b_MHz": {"HSE06": 12.6, "DD-PBE0": 11.9, "r²SCAN": 12.4, "PBEsol": 10.9, "PBEsol on the mesh": 9.79}, "principal_values_in_HSE06_MHz": [53.8, 17.2, 15.0], "axis_of_b_in_HSE06": "0.03 0.61 0.79", "quadrupole_coupling_eQVzz/h_MHz": {"HSE06": 31.7, "DD-PBE0": 30.5, "r²SCAN": 30.5, "PBEsol": 29.0, "PBEsol on the mesh": 27.1}, "η_in_HSE06": 0.39}, {"nucleus": "⁶⁹Ga", "count": 2, "place_Å": "3.27 5.06 -2.39", "from_the_nearest_atom_with_the_most_spin_Å": 6.08, "neighbours": "4 As at 2.45 to 2.48 Å", "spin_on_each_atom": {"HSE06": 0.014, "DD-PBE0": 0.014, "r²SCAN": 0.014, "PBEsol": 0.013, "PBEsol on the mesh": 0.013}, "spin_in_its_sphere_in_HSE06": {"s": 0.001, "p": 0.01, "d": 0.002}, "isotropic_a_MHz": {"HSE06": 18.1, "DD-PBE0": 17.6, "r²SCAN": 18.4, "PBEsol": 19.2, "PBEsol on the mesh": 22.3}, "axial_b_MHz": {"HSE06": 4.84, "DD-PBE0": 4.65, "r²SCAN": 5.0, "PBEsol": 4.31, "PBEsol on the mesh": 4.03}, "principal_values_in_HSE06_MHz": [27.7, 13.5, 13.0], "axis_of_b_in_HSE06": "-0.60 -0.52 0.61"}, {"nucleus": "⁶⁹Ga", "count": 2, "place_Å": "-5.22 2.25 3.29", "from_the_nearest_atom_with_the_most_spin_Å": 6.24, "neighbours": "4 As at 2.45 to 2.47 Å", "spin_on_each_atom": {"HSE06": 0.018, "DD-PBE0": 0.018, "r²SCAN": 0.018, "PBEsol": 0.017, "PBEsol on the mesh": 0.018}, "spin_in_its_sphere_in_HSE06": {"s": 0.001, "p": 0.013, "d": 0.003}, "isotropic_a_MHz": {"PBEsol": 16.7, "PBEsol on the mesh": 26.1}, "axial_b_MHz": {"HSE06": 6.39, "DD-PBE0": 6.11, "r²SCAN": 6.53, "PBEsol": 5.64, "PBEsol on the mesh": 5.22}, "principal_values_in_HSE06_MHz": [27.3, 8.59, 7.79], "axis_of_b_in_HSE06": "-0.58 0.55 0.60"}, {"nucleus": "⁷⁵As", "count": 2, "place_Å": "-0.75 -1.89 1.76", "from_the_nearest_atom_with_the_most_spin_Å": 3.47, "neighbours": "1 B at 2.14 Å and 3 Ga at 2.47 to 2.49 Å", "spin_on_each_atom": {"HSE06": 0.01, "DD-PBE0": 0.01, "r²SCAN": 0.011, "PBEsol": 0.01, "PBEsol on the mesh": 0.011}, "spin_in_its_sphere_in_HSE06": {"s": 0.001, "p": 0.006}, "isotropic_a_MHz": {"HSE06": 17.9, "DD-PBE0": 16.6, "r²SCAN": 19.3, "PBEsol": 17.2, "PBEsol on the mesh": 16.3}, "axial_b_MHz": {"HSE06": 4.11, "DD-PBE0": 4.11, "r²SCAN": 4.45, "PBEsol": 4.03, "PBEsol on the mesh": 3.86}, "principal_values_in_HSE06_MHz": [26.2, 14.0, 13.7], "axis_of_b_in_HSE06": "-0.57 -0.52 0.64", "quadrupole_coupling_eQVzz/h_MHz": {"HSE06": 21.0, "DD-PBE0": 21.8, "r²SCAN": 22.9, "PBEsol": 19.0, "PBEsol on the mesh": 21.1}, "η_in_HSE06": 0.13}], "agreement_between_methods": {"about": "Each is against HSE06. The overlap is 1 − Σ|s − s′|/Σ(|s| + |s′|) over all atoms, and is 1 where their spins are the same. The counts and the mean are over the shells above that have a principal value of 5 MHz or more in HSE06, and the mean is of the changes' sizes, in the principal value whose axis lies nearest to that of HSE06's largest.", "DD-PBE0": {"overlap_of_the_atoms'_spins": 0.93, "shells_with_the_same_sign_of_a": "8 of 8", "same_strongest_shell": true, "mean_change_in_the_largest_principal_value_percent": 12}, "r²SCAN": {"overlap_of_the_atoms'_spins": 0.95, "shells_with_the_same_sign_of_a": "8 of 8", "same_strongest_shell": true, "mean_change_in_the_largest_principal_value_percent": 10}, "PBEsol": {"overlap_of_the_atoms'_spins": 0.86, "shells_with_the_same_sign_of_a": "8 of 8", "same_strongest_shell": true, "mean_change_in_the_largest_principal_value_percent": 18}}, "host_crystal": {"space_group": "F-43m", "primitive_cell_Å": ["2.8340 -2.8341 0.0000", "-2.8340 0.0000 -2.8340", "2.8340 2.8341 0.0000"], "supercell_matrix": [[3, 6, 3], [3, 0, 3], [3, 0, -3]], "nearest_image_Å": 17}, "run_times": ["a rough start in PBEsol or PBEsol+U, an HSE06 relaxation, and the couplings in HSE06 and then in the three other methods, and in PBEsol on a mesh, in VASP (216 atoms): 9,179 s on 32 vCPUs (AMD EPYC)."]}